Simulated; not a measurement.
{"formula": "Mg3Cu8In", "space_group": "R3m", "property": "plasma frequency and Fermi velocity", "method": {"name": "r²SCAN", "program": "The DFT code and BoltzTraP2 26.3.1", "known_error": "In our tests on 28 metals, its plasma frequencies missed the measured ones by 13% in the median and were mostly too high, most of all in the magnets Fe and FeSn, at 1.7 and 2.6 times the measured."}, "notes": ["BoltzTraP2 interpolated the bands from 826 irreducible k-points. The sums over the Fermi surface are at 300 K, without spin–orbit coupling. The plasma frequency is Drude's, unscreened. All electrons are taken to have one mean free path λ, which isn't calculated. Correlations that make electrons heavier are left out."], "values": {"plasma_frequency_eV": 6.21, "rms_fermi_velocity_1e5_m_per_s": 7.25, "resistivity_times_mean_free_path_1e-16_ohm_m2": 10.5, "lowest_plasma_frequency_eV": 5.97, "highest_plasma_frequency_eV": 6.67, "resistivity_times_mean_free_path_along_best_axis_1e-16_ohm_m2": 9.1, "resistivity_times_mean_free_path_along_worst_axis_1e-16_ohm_m2": 11.3}, "structure": {"cell": {"a": 4.925, "c": 24.212}, "sites": [["Mg", "3a", 0, 0, 0], ["Mg", "3a", 0, 0, 0.1248], ["Mg", "3a", 0, 0, 0.4993], ["Cu", "3a", 0, 0, 0.3123], ["Cu", "3a", 0, 0, 0.812], ["Cu", "9b", 0.1662, 0.8338, 0.3961], ["Cu", "9b", 0.1668, 0.8332, 0.8947], ["In", "3a", 0, 0, 0.6244]], "relaxed_in": "r²SCAN", "starting_structure": "a calculated one from the Alexandria database"}, "ground_state": {"method": "r²SCAN", "program": "dft", "energy_above_hull_meV_per_atom": 1, "magnetic_order": "none"}, "notes_on_the_results": {"notes": ["The plasma frequency is 5.97 eV in the ab plane and 6.67 along c, with a root mean square of 6.21. On their own k-mesh, these sums have 0.40 states per eV and atom at the Fermi level.", "The resistivity times λ is 11.3 × 10⁻¹⁶ Ω m² in the ab plane and 9.10 along c, with a harmonic mean of 10.5."]}, "run_times": {"this_property": ["r²SCAN single point with band energies (12 atoms, 256 k-points, bands at 58 k-points): 29 s on 4 vCPUs (AMD EPYC).", "r²SCAN single point with band energies, 6 runs (12 atoms, 256 k-points): from 18 s (bands at 132 k-points) to 55 s (bands at 826 k-points) on 16 vCPUs (AMD EPYC), summing to 3.4 min.", "BoltzTraP2, band interpolation and Boltzmann transport, 4 runs (12 atoms, 8 bands): from 14 s (58 irreducible k-points) to 16 s (826 irreducible k-points) on 4 vCPUs (AMD EPYC), summing to 60 s.", "Together these used 60 vCPU-minutes."]}}